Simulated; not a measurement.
{"formula": "Er2Sn2O7", "space_group": "Fd-3m", "property": "band gap", "method": {"name": "HSE06, without phonons or spin–orbit coupling, but for the values that name the coupling", "program": "our DFT code"}, "notes": ["Real 4f levels can lie within the gap, and absorb light below it.", "The remaining notes are on the crystal's structure and ground state.", "Er is calculated as trivalent, with its 4f electrons held in the core, so their moment and levels are left out. Its PAW file is pslibrary's, regenerated with an added f projector that was set by agreement with VASP.", "The ground state's values with spin–orbit coupling are our DFT code's without it, plus the changes that VASP finds in r²SCAN, since our DFT code can't add it with our PAW files that hold 4f electrons in the core."], "values": {"band_gap_eV": 4.52, "gap_type": "direct", "valence_top_at": "Γ", "conduction_bottom_at": "Γ", "least_direct_gap_eV": 4.52, "band_gap_with_spin_orbit_eV": 4.5, "least_direct_gap_with_spin_orbit_eV": 4.5}, "structure": {"origin_choice": 2, "cell": {"a": 10.328}, "sites": [["Er", "16c", 0, 0, 0], ["Sn", "16d", 0.5, 0.5, 0.5], ["O", "8a", 0.125, 0.125, 0.125], ["O", "48f", 0.4105, 0.125, 0.125]], "relaxed_in": "r²SCAN", "starting_structure": "a calculated one from the Materials Project"}, "ground_state": {"method": "r²SCAN", "program": "our DFT code", "energy_above_hull_meV_per_atom": 0, "band_gap_eV": 3.57, "band_gap_with_spin_orbit_eV": 3.55, "magnetic_order_without_4f_moments": "none"}, "notes_on_the_results": {"notes": ["The gap with spin–orbit coupling is HSE06's, less the 0.02 eV that the coupling takes from the gap in VASP's r²SCAN on this structure. That is only an estimate. The least direct gap with it is estimated in the same way. The coupling can't be added in our DFT code, since our PAW files with 4f electrons in the core are only scalar-relativistic."], "on_the_method": {"known_error": "In our tests on crystals other than halides to which it gave 4 to 6 eV, HSE06 missed 14 measured band gaps by 0.4 eV on average, nearly always too narrow, and 28 edges of absorption by as much, either way."}}, "run_times": {"this_property": ["Our DFT code, HSE06 single point with band energies (22 atoms, 3×3×3 k-mesh, bands at 3 k-points): 69 s on 16 vCPUs (AMD EPYC)."]}}